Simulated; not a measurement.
{"material": "amorphous Si₀.₉Ba₀.₁O₁.₉ on InAlAs₂", "family": "amorphous insulators on silicon, germanium and other cubic channels", "design": {"channel": "InAlAs2", "host": "Si", "guest": "Ba", "share": 0.1, "nitrogen": 0}, "what": "one cell of amorphous Si₀.₉Ba₀.₁O₁.₉", "formula": "Ba4O74Si35", "method": "Quenched from the melt with the learned potential PET-MAD, which also gave the vibrations, and relaxed with its cell in r²SCAN (our DFT code). The gap with vibrations is from one snapshot, so its difference from the gap at rest is noisy. A gap is at Γ. It passes over one filled level for every 20 anions, and up to as many empty ones that are spread over fewer than ten atoms. The optical permittivity is from r²SCAN in VASP.", "check_against_measurements": {"summary": "This method failed its check, against internal photoemission from one group on 12 channels and photoemission from seven groups on silicon. Between channels, a change in the insulator's conduction edge over the channel's valence edge was 0.68 eV off (root mean square), where 0.5 was allowed and predicting no change gives 0.70. A change of insulator was 0.69 eV off for electrons, against 0.64, and 0.87 for holes, against 0.92. Without silica, both were about twice as far off as predicting no change. Against internal photoemission, the conduction edges of insulators other than silica lay 0.5 eV too low on silicon, on average, and 0.5 eV too high on germanium. Barriers for holes were 0.7 eV too high on average, and Al₂O₃'s and HfO₂'s on silicon 0.9 to 2.3 eV too high. Nine of the alloy channels weren't compared, SiGe among them. The channel's gap, which the barrier for electrons subtracts, is unchecked, as are the density, the permittivity and the bonds.", "properties": {}}, "caveats": ["By our own rule, a cell is partly crystallised if its cations' strongest Bragg peak is over half a perfect crystal's. Glassy ones have 0.15 to 0.4 of it, and some lie between.", "The hybrid's gaps of these glasses can miss those of real films by about 2 eV either way. Silica's is 9.9 eV against a measured 8.9 (Afanas'ev and Stesmans, 2000)."], "quench_ps": 13.8, "partly_crystallised": false, "density_g_cm3": 2.631, "optical_permittivity_zz": 2.263, "gap_ev": {"r2scan": 4.985, "hse06": 6.053, "dielectric_dependent_pbe0": 8.736, "dielectric_dependent_pbe0_with_vibrations": 8.49}, "cations": {"Ba": {"anions_around": 6.0, "median_bond_angstrom": 2.832}, "Si": {"anions_around": 4.0, "median_bond_angstrom": 1.623}}, "largest_force_left_ev_angstrom": 0.049, "structure_from_learned_potential": {"lattice_angstrom": [[11.966, 0.0, 0.0], [0.0, 11.966, 0.0], [0.0, 0.0, 11.966]], "sites_fractional": [["O", 0.3804, 0.7303, 0.249], ["O", 0.6557, 0.3046, 0.5838], ["O", 0.6387, 0.8333, 0.9699], ["O", 0.2396, 0.3626, 0.7397], ["Si", 0.239, 0.8, 0.8864], ["Si", 0.6218, 0.828, 0.8389], ["Si", 0.6054, 0.4339, 0.9134], ["Si", 0.5037, 0.7452, 0.3063], ["O", 0.16, 0.2571, 0.9264], ["O", 0.0366, 0.6596, 0.9669], ["O", 0.9162, 0.8729, 0.9476], ["Si", 0.5446, 0.2003, 0.9792], ["O", 0.4144, 0.0009, 0.7353], ["O", 0.1607, 0.7361, 0.217], ["O", 0.7322, 0.4577, 0.9656], ["Si", 0.9149, 0.0083, 0.9324], ["Si", 0.492, 0.5779, 0.5034], ["O", 0.4935, 0.8673, 0.367], ["O", 0.956, 0.6737, 0.6676], ["Si", 0.2187, 0.3683, 0.875], ["O", 0.7698, 0.7333, 0.5371], ["Si", 0.8537, 0.1698, 0.3257], ["O", 0.4667, 0.1024, 0.9254], ["Si", 0.1502, 0.5882, 0.9693], ["O", 0.2794, 0.9161, 0.2006], ["O", 0.0167, 0.4325, 0.3779], ["Si", 0.8503, 0.6421, 0.5963], ["O", 0.3476, 0.4231, 0.1579], ["O", 0.1386, 0.3591, 0.2159], ["O", 0.4331, 0.3447, 0.6077], ["O", 0.8502, 0.0559, 0.0425], ["O", 0.5958, 0.5044, 0.8013], ["O", 0.4677, 0.267, 0.0674], ["Si", 0.5407, 0.3341, 0.5218], ["O", 0.2879, 0.8201, 0.7595], ["O", 0.676, 0.7126, 0.7851], ["O", 0.1409, 0.4789, 0.8868], ["O", 0.3895, 0.2144, 0.7648], ["O", 0.762, 0.15, 0.2251], ["Si", 0.9516, 0.9498, 0.3989], ["Si", 0.4518, 0.1394, 0.3763], ["Si", 0.3295, 0.2853, 0.6681], ["O", 0.4283, 0.8511, 0.5848], ["Si", 0.028, 0.7524, 0.2381], ["O", 0.0227, 0.9553, 0.5082], ["O", 0.2475, 0.074, 0.85], ["O", 0.1112, 0.2363, 0.4012], ["O", 0.6309, 0.9065, 0.5316], ["Si", 0.8299, 0.3654, 0.958], ["O", 0.9369, 0.066, 0.3306], ["Si", 0.7652, 0.0082, 0.7208], ["Si", 0.769, 0.1493, 0.0922], ["O", 0.8219, 0.9164, 0.6401], ["O", 0.5424, 0.6179, 0.6242], ["O", 0.9557, 0.7529, 0.1225], ["O", 0.6443, 0.1321, 0.0396], ["O", 0.1087, 0.8284, 0.8793], ["Si", 0.2477, 0.5215, 0.44], ["Ba", 0.997, 0.4327, 0.6826], ["O", 0.2426, 0.5359, 0.3057], ["Si", 0.2231, 0.4641, 0.1936], ["Si", 0.4142, 0.3893, 0.0482], ["O", 0.035, 0.0726, 0.9241], ["Si", 0.7603, 0.868, 0.5293], ["O", 0.9872, 0.6426, 0.3109], ["O", 0.5983, 0.2976, 0.8969], ["O", 0.2435, 0.8147, 0.4091], ["Si", 0.3778, 0.0945, 0.821], ["O", 0.3214, 0.1863, 0.3751], ["O", 0.2518, 0.2146, 0.5826], ["O", 0.5204, 0.2486, 0.4216], ["Si", 0.7697, 0.2277, 0.5759], ["Si", 0.2354, 0.2522, 0.452], ["O", 0.5962, 0.752, 0.2114], ["O", 0.7903, 0.1961, 0.4416], ["Ba", 0.5053, 0.9439, 0.127], ["O", 0.4898, 0.094, 0.2602], ["O", 0.2102, 0.0747, 0.0591], ["O", 0.6597, 0.9442, 0.7787], ["O", 0.5319, 0.6579, 0.4044], ["Si", 0.5027, 0.9204, 0.4904], ["Si", 0.6426, 0.6009, 0.7147], ["Si", 0.0075, 0.5599, 0.4141], ["Ba", 0.746, 0.7003, 0.0832], ["Si", 0.2185, 0.9399, 0.0831], ["Si", 0.1588, 0.1214, 0.9414], ["O", 0.9335, 0.269, 0.2728], ["O", 0.297, 0.8807, 0.9833], ["O", 0.4913, 0.8089, 0.8041], ["O", 0.7317, 0.1155, 0.6474], ["Si", 0.4094, 0.868, 0.7169], ["O", 0.3538, 0.5761, 0.5035], ["O", 0.0957, 0.8888, 0.0747], ["Si", 0.0233, 0.7992, 0.9956], ["O", 0.9295, 0.3792, 0.8812], ["O", 0.3343, 0.3892, 0.9396], ["O", 0.8204, 0.9097, 0.4175], ["O", 0.9014, 0.5609, 0.4963], ["Ba", 0.1271, 0.8053, 0.5876], ["O", 0.4618, 0.048, 0.4808], ["O", 0.0026, 0.8617, 0.3088], ["O", 0.8488, 0.0443, 0.8213], ["O", 0.8742, 0.2879, 0.6276], ["Si", 0.0505, 0.3204, 0.3138], ["O", 0.8125, 0.2719, 0.0482], ["O", 0.1282, 0.5785, 0.4841], ["Si", 0.2646, 0.7991, 0.2817], ["O", 0.1749, 0.5373, 0.0919], ["O", 0.5458, 0.4592, 0.4716], ["O", 0.5183, 0.471, 0.0107], ["O", 0.7603, 0.5584, 0.6618], ["O", 0.2521, 0.6691, 0.9259], ["O", 0.2507, 0.3884, 0.4627]]}, "structure_after_r2scan": {"lattice_angstrom": [[11.856, -0.116, 0.093], [-0.116, 12.097, 0.117], [0.093, 0.117, 11.958]], "sites_fractional": [["O", 0.3832, 0.7356, 0.2476], ["O", 0.6558, 0.2976, 0.5741], ["O", 0.6295, 0.8264, 0.9697], ["O", 0.2459, 0.3677, 0.7421], ["Si", 0.2363, 0.8046, 0.8882], ["Si", 0.6178, 0.8244, 0.8383], ["Si", 0.6094, 0.4328, 0.9148], ["Si", 0.5052, 0.7505, 0.3089], ["O", 0.1637, 0.2597, 0.9289], ["O", 0.0352, 0.6594, 0.972], ["O", 0.9128, 0.873, 0.9535], ["Si", 0.5411, 0.202, 0.9828], ["O", 0.4193, 0.0051, 0.7393], ["O", 0.1611, 0.7345, 0.2144], ["O", 0.74, 0.4564, 0.9584], ["Si", 0.9137, 0.007, 0.9327], ["Si", 0.4938, 0.5764, 0.504], ["O", 0.4931, 0.871, 0.3676], ["O", 0.9596, 0.6702, 0.6655], ["Si", 0.2215, 0.3735, 0.8774], ["O", 0.7739, 0.7334, 0.5386], ["Si", 0.8562, 0.1624, 0.3229], ["O", 0.4642, 0.1052, 0.928], ["Si", 0.1499, 0.5904, 0.9705], ["O", 0.2781, 0.9165, 0.1999], ["O", 0.0109, 0.4295, 0.3791], ["Si", 0.8515, 0.6403, 0.5971], ["O", 0.3503, 0.4268, 0.1601], ["O", 0.1404, 0.361, 0.2201], ["O", 0.4338, 0.3432, 0.6002], ["O", 0.8433, 0.0558, 0.0386], ["O", 0.592, 0.5039, 0.8039], ["O", 0.4616, 0.2673, 0.0683], ["Si", 0.5429, 0.335, 0.5136], ["O", 0.2833, 0.8291, 0.7604], ["O", 0.6722, 0.7114, 0.7854], ["O", 0.1436, 0.4823, 0.8886], ["O", 0.3928, 0.2173, 0.7642], ["O", 0.7623, 0.1445, 0.2251], ["Si", 0.9528, 0.9474, 0.3944], ["Si", 0.4521, 0.1432, 0.3732], ["Si", 0.3302, 0.2876, 0.6692], ["O", 0.4216, 0.8612, 0.5841], ["Si", 0.0273, 0.7493, 0.2393], ["O", 0.0226, 0.9557, 0.5035], ["O", 0.246, 0.0781, 0.8486], ["O", 0.1074, 0.2362, 0.4066], ["O", 0.6302, 0.9019, 0.5331], ["Si", 0.8341, 0.3623, 0.9552], ["O", 0.941, 0.0613, 0.3213], ["Si", 0.7675, 0.0057, 0.7198], ["Si", 0.7668, 0.1487, 0.0921], ["O", 0.8224, 0.9166, 0.6377], ["O", 0.5406, 0.6155, 0.625], ["O", 0.9522, 0.7499, 0.126], ["O", 0.6397, 0.1343, 0.0438], ["O", 0.1048, 0.8296, 0.8825], ["Si", 0.248, 0.5183, 0.4398], ["Ba", 0.0001, 0.4292, 0.6784], ["O", 0.2443, 0.5382, 0.3059], ["Si", 0.2249, 0.4669, 0.195], ["Si", 0.4158, 0.391, 0.0504], ["O", 0.0342, 0.0745, 0.9268], ["Si", 0.7609, 0.8662, 0.5293], ["O", 0.9887, 0.6388, 0.3131], ["O", 0.5996, 0.2985, 0.8998], ["O", 0.2413, 0.8086, 0.4071], ["Si", 0.3788, 0.0979, 0.8217], ["O", 0.3192, 0.183, 0.3832], ["O", 0.2461, 0.218, 0.5894], ["O", 0.5191, 0.2565, 0.4103], ["Si", 0.7706, 0.223, 0.5709], ["Si", 0.2329, 0.2509, 0.4566], ["O", 0.6015, 0.7594, 0.2155], ["O", 0.7923, 0.1835, 0.4398], ["Ba", 0.5072, 0.9435, 0.1283], ["O", 0.4857, 0.0981, 0.2563], ["O", 0.2097, 0.0758, 0.0593], ["O", 0.6612, 0.9407, 0.7804], ["O", 0.5308, 0.6626, 0.4071], ["Si", 0.504, 0.9247, 0.4892], ["Si", 0.6398, 0.6009, 0.7163], ["Si", 0.0064, 0.5551, 0.4159], ["Ba", 0.741, 0.6957, 0.0804], ["Si", 0.2165, 0.9423, 0.0831], ["Si", 0.159, 0.1246, 0.9423], ["O", 0.9349, 0.2656, 0.2725], ["O", 0.295, 0.8851, 0.9824], ["O", 0.4877, 0.8083, 0.7988], ["O", 0.7331, 0.1138, 0.6492], ["Si", 0.4074, 0.8748, 0.7169], ["O", 0.3546, 0.5698, 0.5048], ["O", 0.0929, 0.8891, 0.0771], ["Si", 0.0204, 0.7988, 0.9995], ["O", 0.9348, 0.3693, 0.8759], ["O", 0.3378, 0.3964, 0.941], ["O", 0.8191, 0.9097, 0.4148], ["O", 0.8987, 0.5581, 0.4984], ["Ba", 0.1267, 0.8083, 0.5868], ["O", 0.4719, 0.053, 0.4779], ["O", 0.0031, 0.8561, 0.3099], ["O", 0.8537, 0.0395, 0.8178], ["O", 0.8756, 0.2879, 0.6164], ["Si", 0.0497, 0.3197, 0.3174], ["O", 0.8113, 0.2719, 0.049], ["O", 0.1274, 0.5707, 0.4859], ["Si", 0.2643, 0.7984, 0.2792], ["O", 0.176, 0.5381, 0.0927], ["O", 0.5525, 0.4626, 0.4698], ["O", 0.5267, 0.4689, 0.0166], ["O", 0.7583, 0.5589, 0.665], ["O", 0.2517, 0.6747, 0.9259], ["O", 0.2501, 0.386, 0.4597]]}, "run_times": ["r²SCAN and HSE06 on the channel's crystal in our DFT code (8 atoms): 322 s on 16 vCPUs (Intel Xeon).", "melt, quench and vibrations of the glass with PET-MAD, 6 runs (113 atoms): 2,093 to 2,197 s each on 4 vCPUs (AMD EPYC).", "r²SCAN relaxation of the glass in our DFT code, 6 runs (113 atoms): 228 to 357 s each on 16 vCPUs (AMD EPYC, Intel Xeon).", "levels of the glass in our DFT code, once with HSE06 and twice with dielectric-dependent PBE0, 6 runs (113 atoms): 229 to 503 s each on 16 vCPUs (AMD EPYC, Intel Xeon).", "melt and quench of the insulator on the channel with PET-MAD, 10 runs (254 atoms): 744 to 1,403 s each on 16 vCPUs (AMD EPYC, Intel Xeon).", "r²SCAN relaxation of the stack in our DFT code, 10 runs (254 atoms): 277 to 635 s each on 16 vCPUs (AMD EPYC, Intel Xeon)."]}